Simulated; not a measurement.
{"film": "amorphous InGaZnO₄ of low density (5.53 g/cm³)", "defect": "one added H", "method": "Plane-wave PAW DFT in VASP 6.6.1, with the potentials In_d, Ga_d_GW, Zn, O and H, at 450 eV, in a periodic amorphous cell of about 72 metal atoms, made self-consistent at the one k-point (¼, ¼, ¼). Each run begins with a rough one in PBEsol, which in a charged cell gives a BRMIX warning, as it starts from neutral atoms. Every run is a single point at a structure that r²SCAN relaxed in our DFT code, in a cell that a learned potential had quenched. A defect's structure is a minimum from a search about one site. It needn't be the lowest there, nor its charge the stable one. The cell has one defect for about 100 O, and a uniform background cancels any charge. Its O are matched to the perfect film's by the least movement, which also names any vacant site, and a distance from the defect is from the nearest of that site and its H. r²SCAN and LAK are meta-GGAs, and HSE06 is a screened hybrid. A quadrupole coupling, as NMR sees it, is C_Q = eQV_zz/h, where V_zz is the largest principal value in size of the electric field gradient at the nucleus, with the atoms at rest and no spin. η is that tensor's asymmetry, from 0 to 1, and near 1 the sign of C_Q means little. Q is 2.85783 for ²H, −25.58 for ¹⁷O, 772 for ¹¹⁵In, 107 for ⁷¹Ga and 122 for ⁶⁷Zn, in mb (Pyykkö, Mol. Phys. 116, 1328, 2018), the last good to 8%. The cores are frozen, so their polarisation is left out. The atoms described are any H, any hydroxyl's O, the nearest metal to any H on metal and, where electrons are trapped, the nearby metal or pair of metals whose spheres gain most s electrons in r²SCAN. Beside an H, those must also match the metals that hold the electrons in our DFT code. If that leaves no O or no metal, the most changed one is added, which is that within 4 Å whose 1s level the defect moves most, up or down. In, Ga and Zn count as bonded to O within 2.65, 2.35 and 2.5 Å, and to H within 2.45, 2.2 and 2.25, and H to O within 1.3.", "film's_making": "The film is modelled by 8 cubic, periodic and stoichiometric cells of 168 atoms, with no surface and no hydrogen of their own. A learned potential cooled each from a melt, at 10 K/ps from 1,900 to 700 K, in a swollen box that it then released, which left it less dense, with wider voids. r²SCAN relaxed the cells to zero pressure, though a cube keeps a shear stress of about 1 GPa, and aged them: it put a vacancy (neutral, and +2) or a proton at each O, or a hydride beside each metal atom, relaxed, undid that and relaxed again, and kept any form that was over 0.04 eV lower with no O–O or metal–metal bond. A wider search can still find lower ones. A sputtered or ALD film isn't made so, and its structure may differ.", "known_errors": "Against PySCF's r²SCAN with all electrons in 11 small molecules, the gradients at In, Ga and Zn were on average 10 to 12% too small with the usual potentials, and 2 to 4% with semicore ones, which free the next s and p shells. With either they were about 4% too small at O, and 3% too large at H. In four cells of amorphous InGaZnO₄, semicore potentials raised In's by 10%, Ga's by 9% and Zn's by 4%. No value here is corrected for that. In five defects' cells with the usual potentials, a cutoff of 600 eV or four k-points moved an element's in r²SCAN by under 1% on average. No larger cell was tried, and no second code has repeated a film.", "lab_check": "Against seven measured couplings of Zn, Ga and O in crystalline oxides and hydroxides, r²SCAN's median miss was 20%, which misses our bar of 15%, LAK's 20% and HSE06's 18%. r²SCAN's were 20 to 26% too small at three Ga, 43% at the one Zn, and up to 17% too large at three O. With semicore potentials, which we tried afterwards, its median miss was 18%. We found none at In or H, or in a film.", "series": "Quadrupole couplings: added H atoms in amorphous InGaZnO₄ of low density (5.53 g/cm³)", "cell": {"name": "cell 3, site 116", "atoms_with_no_defect": "In24 Ga24 Zn24 O96", "side_Å": 13.13, "film's_density_g/cm³": 5.53}, "charge": "−1", "hydrogen_is": "H on metal", "atoms_within_4_Å_of_the_defect_or_described_below,_by_their_numbers_in_this_cell,_xyz_in_Å": "H 168: 0.00 0.00 0.00; Zn 55: -0.66 1.28 -0.81; Zn 60: 1.70 -0.08 0.24; O 116: 1.70 -1.63 1.37; O 97: -0.02 0.85 -2.64; O 167: 0.14 2.96 -0.25; O 135: 2.33 1.44 1.18; O 127: -2.64 1.70 -0.75; O 78: 2.93 0.01 -1.35; Ga 41: 1.13 2.82 1.26; O 145: -2.63 0.64 2.12; Zn 64: 1.77 0.43 -2.93; O 159: 0.02 -0.60 3.52; In 1: -1.07 1.19 3.37; Zn 54: 1.80 -3.30 0.39; Ga 45: 1.75 -1.20 3.15; O 126: -0.10 2.85 2.64; Ga 33: -1.12 -0.08 -3.76; Ga 37: -3.63 1.42 0.75", "about_this_form": ["This form came from a search for H on metal, which usually isn't the lowest at this charge: in r²SCAN a hydroxyl beside a metal–metal bond is often lower."], "nuclei": [{"nucleus": "²H of atom 168", "is": "an H on metal", "neighbours_(and_how_many_O_each_metal_has)": "Zn at 1.65 Å (3 O), Zn at 1.72 Å (3 O); nearest O at 2.73 and 2.78 Å", "C_Q_MHz": {"r²SCAN": 0.057, "LAK": 0.059, "HSE06": 0.059}, "η": {"r²SCAN": 0.46, "LAK": 0.45, "HSE06": 0.46}}, {"nucleus": "¹⁷O of atom 97", "is": "the most changed O within 4 Å", "neighbours_(and_how_many_O_each_metal_has)": "Ga at 1.82 Å (4 O), Zn at 1.86 Å (4 O), Zn at 1.99 Å (3 O)", "from_the_defect_Å": 2.78, "in_the_perfect_film": "Zn at 1.84 Å (3 O), Ga at 1.85 Å (4 O), Zn at 1.91 Å (5 O)", "moved_from_there_Å": 0.42, "in_the_perfect_film_in_r²SCAN": {"C_Q_MHz": 4.76, "η": 0.73}, "C_Q_MHz": {"r²SCAN": 4.53, "LAK": 4.24, "HSE06": 4.66}, "η": {"r²SCAN": 0.06, "LAK": 0.07, "HSE06": 0.03}}, {"nucleus": "⁶⁷Zn of atom 55", "is": "the nearest metal to an H on metal", "neighbours": "O at 1.94, 1.99 and 2.02 Å; H at 1.65 Å; nearest metal Zn at 2.92 Å", "from_the_defect_Å": 1.65, "in_the_perfect_film": "O at 1.81, 1.84 and 2.04 Å; nearest metal Zn at 2.99 Å", "moved_from_there_Å": 1.57, "in_the_perfect_film_in_r²SCAN": {"C_Q_MHz": 53.2, "η": 0.81}, "C_Q_MHz": {"r²SCAN": -10.8, "LAK": -10.8, "HSE06": -11.1}, "η": {"r²SCAN": 0.61, "LAK": 0.61, "HSE06": 0.65}}], "other_atoms_within_4_Å": {"columns": "the atom (and its neighbours), its distance from the defect in Å, C_Q in MHz in the perfect film in r²SCAN, the same here in r²SCAN, LAK and HSE06, and η here in r²SCAN", "rows": ["Zn 60 (3 O and 1 H, was 3 O) 1.72 52.8 -15.1 -15.2 -15.3 0.33", "O 116 (GaZn2) 2.73 4.89 5.75 5.32 5.90 0.56", "O 167 (GaZn2) 2.98 5.04 4.69 4.35 4.85 0.52", "O 135 (InGaZn) 2.99 4.46 4.06 3.68 4.33 0.36", "O 127 (GaZn2) 3.23 4.90 5.66 5.25 5.82 0.47", "O 78 (InZn3) 3.23 1.93 2.37 2.24 2.42 0.15", "Ga 41 (4 O) 3.29 22.1 17.9 17.8 18.4 0.84", "O 145 (InGaZn) 3.43 4.85 4.79 4.33 5.02 0.57", "Zn 64 (4 O, was 5 O) 3.45 -9.0 -23.7 -23.9 -24.8 0.60", "O 159 (InGaZn) 3.57 5.53 5.52 5.10 5.74 0.32", "In 1 (5 O) 3.73 152 -157 -155 -167 0.90", "Zn 54 (4 O) 3.78 22.0 28.9 29.2 29.3 0.64", "Ga 45 (4 O) 3.80 -7.4 -11.1 -11.1 -11.5 0.25", "O 126 (In2Ga) 3.88 5.69 5.91 5.45 6.20 0.15", "Ga 33 (4 O) 3.93 -15.7 19.4 19.3 20.2 0.69", "Ga 37 (4 O) 3.97 -16.9 -15.1 -15.1 -15.9 0.25"]}, "run_times": ["r²SCAN ground state, with core levels and field gradients, in VASP, 2 runs (168 to 169 atoms): 578 to 896 s each on 16 vCPUs (AMD EPYC, Intel Xeon).", "LAK ground state, with core levels and field gradients, in VASP (169 atoms): 1,103 s on 16 vCPUs (AMD EPYC).", "HSE06 ground state, with core levels and field gradients, in VASP (169 atoms): 2,999 s on 16 vCPUs (Intel Xeon)."]}